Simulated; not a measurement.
{"formula": "RbBiZnTe3", "space_group": "P2_1/m", "property": "orbital make-up of the electronic states", "method": {"name": "r²SCAN+rVV10, with Löwdin's projections of the states", "program": "our DFT code", "known_error": "In our tests on 61 crystals, our DFT code and VASP agreed within 0.05 eV on a centre and 1 point on a share nine times in ten, but another choice of orbitals often changes a share by 10 to 60% of itself, and typically moves a centre by 0.1 eV, or by 0.3 for an early metal's d and 0.7 for a metal's p."}, "notes": ["Our DFT code projects the states on free atoms' orbitals, made orthogonal by Löwdin's method, and our own script averages over energy, so counts and shares are approximate.", "A shell's centre is the mean energy of the middle 80% of its filled states, over all its element's atoms, and its marks are the means around their 10% and 90% points. Its count includes its share of the bonds, so a formally empty shell has one too.", "In our tests against measurement (in arXiv:1505.05245 and arXiv:2007.11150), r²SCAN put the d states of Zn and Cd 1.6 to 3.2 eV too high.", "Energies are from the valence-band top, and states are counted down to −17 eV. A shell may have gaps between its marks, so its centre is a mean and needn't be a level. Weight in a distant band can pull a mark far out, and the centre too.", "The shares of the highest filled and the lowest empty state are means over any states that are degenerate with them. Those within 0.3 eV can differ, since a flatter band nearby can outweigh that state.", "The rest of the states lies in shells that aren't named, such as most elements' outer s, or in no orbital, as between the atoms. At the lowest empty state it is so large that the named shells are a poor description. Most metals' empty p shells aren't projected on, so their neighbours' counts and shares take in part of that weight.", "These states are calculated without spin–orbit coupling, which would split Bi 6p, Rb 4p and Te 5p.", "The remaining notes are on the crystal's structure and ground state.", "Without spin–orbit coupling, the gap in r²SCAN+rVV10 of a compound of Pb, Bi or Po can be far wider than the real one, as it is in PbTe and Bi₂Te₃.", "With spin–orbit coupling a gap in r²SCAN+rVV10 is usually too narrow, so it needn't be nearer the real one than the gap without."], "values": {"filled_shells": {"Rb 4p": {"electrons_per_atom": 6.0, "centre_eV": -11.07, "lower_mark_eV": -11.3, "upper_mark_eV": -10.7}, "Bi 6s": {"electrons_per_atom": 2.0, "centre_eV": -10.28, "lower_mark_eV": -12.4, "upper_mark_eV": -3.8}, "Bi 6p": {"electrons_per_atom": 2.5, "centre_eV": null, "lower_mark_eV": null, "upper_mark_eV": -1.6}, "Zn 3d": {"electrons_per_atom": 10.0, "centre_eV": -6.68, "lower_mark_eV": -6.8, "upper_mark_eV": -6.6}, "Te 5s": {"electrons_per_atom": 1.9, "centre_eV": -10.3, "lower_mark_eV": -11.6, "upper_mark_eV": -7.3}, "Te 5p": {"electrons_per_atom": 4.8, "centre_eV": -1.67, "lower_mark_eV": -4.1, "upper_mark_eV": -0.4}}, "shares_within_0.3_eV_of_the_valence_band_top_percent": {"Te 5p": 88, "Bi 6s": 7, "Bi 6p": 1, "Zn 3d": 1, "the rest": 3}, "shares_within_0.3_eV_of_the_conduction_band_bottom_percent": {"Bi 6p": 34, "Te 5p": 25, "Te 5s": 3, "Bi 6s": 1, "the rest": 37}, "shares_of_the_highest_filled_state_percent": {"Te 5p": 87, "Bi 6s": 8, "Bi 6p": 1, "Zn 3d": 1, "the rest": 3}, "shares_of_the_lowest_empty_state_percent": {"Bi 6p": 30, "Te 5p": 26, "Te 5s": 1, "Bi 6s": 1, "the rest": 41}}, "structure": {"cell": {"a": 9.978, "b": 4.43, "c": 10.341, "beta": 107.39}, "sites": [["Rb", "2e", 0.2019, 0.25, 0.2481], ["Bi", "2e", 0.6691, 0.25, 0.1284], ["Zn", "2e", 0.0809, 0.25, 0.6095], ["Te", "2e", 0.1103, 0.25, 0.8715], ["Te", "2e", 0.5385, 0.25, 0.8288], ["Te", "2e", 0.8026, 0.25, 0.4653]], "relaxed_in": "r²SCAN+rVV10", "starting_structure": "a calculated one from the Alexandria database"}, "ground_state": {"method": "r²SCAN+rVV10", "program": "our DFT code", "energy_above_hull_meV_per_atom": 16, "magnetic_order": "none"}, "notes_on_the_results": {"notes": ["Part of Bi 6p lies far down, among the s bands, which pull its lower mark down to −9.0 eV, and can pull its centre too, which comes out at −3.31 eV, so neither is given as a value.", "The highest energy at which Rb 4p holds most of the states is −10.83 eV, with no empty range between that and the next filled states."]}, "run_times": {"this_property": ["Our DFT code, r²SCAN+rVV10 single point with density of states (12 atoms, 54 k-points, 468-point k-mesh for the density of states): 51 s on 16 vCPUs (Intel Xeon)."]}}